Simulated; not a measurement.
{"formula": "RaCaI4", "space_group": "P2/c", "property": "electric field gradients and quadrupole couplings", "method": {"name": "r²SCAN+rVV10", "program": "dft", "known_error": "In our tests on 74 crystals, 83 quadrupole couplings of various elements lay typically 10% from the measured ones, and within 25% four times in five, though small ones can be far off."}, "notes": ["The gradients are for atoms at rest. Vzz is the tensor's principal value of largest size. A coupling is the size of eQVzz/h, for the isotope's tabulated quadrupole moment Q (Stone, IAEA, INDC(NDS)-0833, 2021). A site's number counts its element's sites in the structure's order.", "Spin–orbit coupling is left out, which can move the gradients at and beside I. In our tests it moved some heavy elements' by next to nothing, and Bi's in Bi₂Se₃ by over half.", "We haven't compared a gradient at Ra with measurement, so the known error doesn't cover it.", "The remaining notes are on the crystal's structure and ground state.", "Nearly all the compounds of Ra from which the hull is built are copies of like elements' compounds, so a missing competing phase is likelier than usual.", "The gap of a halide in r²SCAN+rVV10 is typically 25 to 35% too narrow, by our tests.", "With spin–orbit coupling a gap in r²SCAN+rVV10 is usually too narrow, so it needn't be nearer the real one than the gap without."], "caution": "Some of these results are doubtful; see the notes after them.", "values": {"sites": {"Ra": {"Vzz_1e21_V_per_m2": -8.02, "asymmetry": 0.47}, "Ca": {"Vzz_1e21_V_per_m2": 0.96, "asymmetry": 0.88, "isotope": "43Ca", "quadrupole_coupling_size_MHz": 0.947, "highest_NQR_line_MHz": 0.186}, "I1": {"Vzz_1e21_V_per_m2": 5.36, "asymmetry": 0.98, "isotope": "127I", "quadrupole_coupling_size_MHz": 89.1, "highest_NQR_line_MHz": 23.7}, "I2": {"Vzz_1e21_V_per_m2": 11.5, "asymmetry": 0.79, "Vzz_axis": "at 21° to its shortest bond (to Ca)", "isotope": "127I", "quadrupole_coupling_size_MHz": 191, "highest_NQR_line_MHz": 52.2}}}, "structure": {"cell": {"a": 7.978, "b": 8.297, "c": 8.328, "beta": 101.6}, "sites": [["Ra", "2e", 0, 0.2319, 0.25], ["Ca", "2f", 0.5, 0.6605, 0.25], ["I", "4g", 0.2545, 0.433, 0.9899], ["I", "4g", 0.2565, 0.0689, 0.6049]], "relaxed_in": "r²SCAN+rVV10", "starting_structure": "a guess, made by putting other elements into another crystal's structure, with its cell estimated from like compounds, by learned potentials and a fit to DFT's volumes"}, "ground_state": {"method": "r²SCAN+rVV10", "program": "dft", "energy_above_hull_meV_per_atom": 46, "magnetic_order": "none"}, "notes_on_the_results": {"notes": ["By Löwdin's projections, I1's p orbital along the axis of Vzz holds 1.78 electrons, and the two across it 1.82 each on average; I2's p orbital along the axis of Vzz holds 1.76 electrons, and the two across it 1.83 each on average. These counts move charge from anions to cations, so they compare only between sites with like neighbours, and to about 0.03 electron. In our tests an imbalance of under 0.2 electron followed the gradient poorly.", "Where the asymmetry is near 1, Vzz's sign and axis say little."]}, "run_times": {"this_property": ["r²SCAN+rVV10 single point with electric field gradients (12 atoms, 90 k-points): 32 s on 16 vCPUs (Intel Xeon).", "r²SCAN+rVV10 single point (12 atoms, 90 k-points): 18 s on 16 vCPUs (AMD EPYC).", "Together these used 13 vCPU-minutes."]}}